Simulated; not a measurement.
{"formula": "SrLaCuO4", "space_group": "I4mm", "property": "Bader charges", "method": {"name": "r²SCAN, with Bader's analysis of the density", "program": "our DFT code", "known_error": "In our tests on over 100 crystals, our DFT code's and VASP's mean charges of an element differed by 0.01 e in the median, and by about 0.3 e at most, in perchlorates, where our DFT code's match a calculation with all the electrons."}, "notes": ["Sites are numbered by element in the order of the structure's list, and are given only where an element's atoms differ by 0.05 e or more.", "A Bader charge is not an oxidation state: in a salt it's usually smaller, and in an alloy it also counts how the atoms share the space.", "Our own script averages the atoms' charges, and gives any maximum of the density on a bond between two like atoms of a non-metal or metalloid to those atoms.", "The remaining notes are on the crystal's structure and ground state.", "r²SCAN can choose the wrong magnetic order, or give one to a crystal that really has none."], "caution": "The crystal's structure or ground state is in some doubt; see the notes after the results.", "structure": {"cell": {"a": 3.841, "c": 12.446}, "sites": [["Sr", "2a", 0, 0, 0], ["La", "2a", 0, 0, 0.279], ["Cu", "2a", 0, 0, 0.6364], ["O", "2a", 0, 0, 0.4691], ["O", "2a", 0, 0, 0.8027], ["O", "4b", 0, 0.5, 0.1441]], "relaxed_in": "r²SCAN", "starting_structure": "a calculated one from the Materials Project"}, "values": {"mean_charges_e": {"Sr": 1.59, "La": 2.11, "Cu": 1.38, "O": -1.27}, "charges_of_unlike_sites_e": {"O1": -1.33, "O2": -1.31, "O3": -1.22}, "mean_basin_volumes_Å3": {"Sr": 15.7, "La": 18.0, "Cu": 7.3, "O": 12.7}}, "ground_state": {"method": "r²SCAN", "program": "our DFT code", "energy_above_hull_meV_per_atom": 0, "magnetic_order": "antiferromagnetic"}, "notes_on_the_results": {"notes": ["The remaining notes are on the crystal's structure and ground state.", "Without a U, the gap in r²SCAN of a compound with moments on an open d shell can be several times too narrow."]}, "run_times": {"this_property": ["Our DFT code, r²SCAN single point with Bader charges (14 atoms, 200 k-points, spin-polarised): 15 s on 16 vCPUs (AMD EPYC)."]}}